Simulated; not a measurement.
{"formula": "Ge5Te4Se", "space_group": "I4/mmm", "property": "vacancy", "of": {"defect": "Se vacancy", "charge": 0}, "method": {"name": "r²SCAN+rVV10 supercell, relaxed in a fixed cell", "program": "dft", "known_error": "In 25 pure metals the vacancy's energy was 0.3 eV from the measured one on average and up to 1.1 eV off, and five vacancies other than O's in compounds with a gap were 0.2 to 1.1 eV too low; no alloy or metallic compound was checked, and of magnetic compounds only two oxides, whose O vacancies were 0.3 and 0.9 eV too high."}, "notes": ["It is in a supercell of 90 atoms that repeats every 12.5 Å.", "In the compound the chemical potential of Se is at most its element's, and wherever it is lower, the vacancy costs less by as much.", "This functional tends to spread electrons that may really be localised, with a distortion and a deep level, and no starting structure was made to localise a single one.", "Only the neutral defect was calculated, though in a crystal with a gap a charged one may cost less.", "The values leave out spin–orbit coupling."], "caution": "Some of these results are doubtful; see the notes after them.", "values": {"formation_energy_with_its_atom_put_in_its_element_eV": 2.51, "the_same_with_no_atom_moved_eV": 2.85, "element_as": "trigonal Se (space group P3_121)", "change_of_net_moment_muB": 0.0}, "structure": {"cell": {"a": 4.158, "c": 29.33}, "sites": [["Ge", "2a", 0, 0, 0], ["Ge", "4e", 0, 0, 0.2013], ["Ge", "4e", 0, 0, 0.4046], ["Te", "4e", 0, 0, 0.0994], ["Te", "4e", 0, 0, 0.3012], ["Se", "2b", 0, 0, 0.5]], "relaxed_in": "r²SCAN+rVV10", "starting_structure": "a calculated one from the Materials Project"}, "ground_state": {"method": "r²SCAN+rVV10", "program": "dft", "energy_above_hull_meV_per_atom": 70, "magnetic_order": "none"}, "notes_on_the_results": {"notes": ["Another defect let the crystal relax to a form that is 18 meV per atom lower, so the crystal is unstable at 0 K, and these numbers are for the undistorted form.", "Relaxing moves the nearest atoms: 6 Ge by between 0.80 Å inwards and 0.30 Å outwards.", "The crystal's gap in r²SCAN+rVV10 is 0.08 eV, and the vacancy leaves 0.2 electrons in the conduction band or near it. Electrons or holes crowd the band of so small a cell, and an estimate of that, 0.02 eV, has been taken off the energy.", "One Te lies 9.3 Å away, about as far as the supercell reaches, yet its bond to one Ge, which is 8.8 Å from the defect, goes from 2.99 to 3.11 Å. So the distortion may be that of the defect and its copies together, and a lone one's may differ. A learned potential (PET-OMat) finds the crystal itself ready to distort, which may be its own error, so DFT started from the undistorted crystal. Other minima weren't looked for, and one may be lower.", "The remaining notes are on the crystal's structure and ground state.", "In r²SCAN+rVV10, a gap as narrow as this crystal's is often half the real one, or less."]}, "run_times": {"this_property": ["The learned potential PET-OMat, relaxations of a supercell with a vacancy (89 atoms, 1 defect position): 46 s on 16 vCPUs (AMD EPYC).", "r²SCAN+rVV10 relaxation in a fixed cell, 2 runs (9 k-points): 49 s (90 atoms, 5 steps) and 65 s (89 atoms, 8 steps) on 16 vCPUs (Intel Xeon).", "r²SCAN+rVV10 single point, 4 runs (89 atoms): from 26 s (3×3×3 k-mesh) to 55 s (9 k-points, spin-polarised) on 16 vCPUs, summing to 2.8 min.", "r²SCAN+rVV10 single point (10 atoms, 81 k-points): 6 s on 4 vCPUs (Intel Xeon 6975P-C).", "Together these used 88 vCPU-minutes.", "Its runs, timed or not, include those on the perfect crystal, but not any shared ones behind its element's energy."]}}